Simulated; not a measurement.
{"formula": "K2La2Ti3O10", "space_group": "I4/mmm", "property": "effective masses", "method": {"name": "r²SCAN without spin–orbit coupling or phonons, as the bare bands' conductivity masses, averaged over each edge's carriers at 300 K", "program": "The DFT code and BoltzTraP2 26.3.1", "known_error": "We have no test on bands as narrow as its holes', whose masses depend strongly on the functional, and whose real carriers often hop as small polarons, while in our tests the electrons' masses of 12 semiconductors were 8% off HSE06's."}, "notes": ["A carrier's mass is the harmonic mean over directions.", "The distance to the next band is the least at one k-point, among the states within 0.1 eV of the edge.", "Values are capped at 50 mₑ. A heavier mass is only rough, and the interpolation's noise can make it far too light.", "Coordinates of k are in the reciprocal axes of the conventional cell.", "The remaining notes are on the crystal's structure and ground state.", "The gap in r²SCAN is typically 20 to 30% too narrow, by our tests."], "structure": {"cell": {"a": 3.881, "c": 29.713}, "sites": [["K", "4e", 0, 0, 0.2922], ["La", "4e", 0, 0, 0.4282], ["Ti", "2a", 0, 0, 0], ["Ti", "4e", 0, 0, 0.1408], ["O", "4c", 0, 0.5, 0], ["O", "4e", 0, 0, 0.0645], ["O", "4e", 0, 0, 0.1995], ["O", "8g", 0, 0.5, 0.1275]], "relaxed_in": "r²SCAN", "starting_structure": "a calculated one from the Materials Project"}, "values": {"electron_mass_mₑ": 0.68, "electron_masses_by_direction_mₑ": {"in the ab plane": 0.46, "along c": "over 50"}, "electron_density_of_states_mass_mₑ": 1.2, "effective_density_of_conduction_states_at_300_K_per_cm3": 3.2e+19, "conduction_bottom_at": "Γ", "distance_to_the_next_conduction_band_eV": 0.38, "hole_mass_mₑ": 3.3, "hole_masses_by_direction_mₑ": {"in the ab plane": 2.2, "along c": "over 50"}, "hole_density_of_states_mass_mₑ": 8.1, "effective_density_of_valence_states_at_300_K_per_cm3": 5.8e+20, "valence_top_at": "zone-boundary point k = (0.5, 0.5, 0)", "distance_to_the_next_valence_band_eV": 0.0}, "ground_state": {"method": "r²SCAN", "program": "dft", "energy_above_hull_meV_per_atom": 0, "magnetic_order": "none"}, "notes_on_the_results": {"notes": ["Electrons, whose edge lies at Γ: 0.46 mₑ in the ab plane and over 100000 along c, with a harmonic mean of 0.68. Their density-of-states mass, with all bands and valleys, is 1.18 mₑ. At the edge's own wavevector, the next band lies 0.41 eV higher. Among the states within 0.1 eV of the edge, that vertical distance falls to about 0.38 eV.", "Holes, whose edge lies at the zone-boundary point k = (0.5, 0.5, 0): 2.24 mₑ in the ab plane and 68 along c, with a harmonic mean of 3.31. Their density-of-states mass, with all bands and valleys, is 8.14 mₑ. At the edge's own wavevector, the next band lies 0.02 eV lower. Among the states within 0.1 eV of the edge, that vertical distance falls to zero."]}, "run_times": {"this_property": ["r²SCAN single point with band energies, 3 runs (17 atoms, 49 k-points): from 15 s (bands at 35 k-points) to 24 s (bands at 17 k-points) on 4 vCPUs, summing to 54 s.", "r²SCAN single point with band energies, 4 runs (17 atoms, 49 k-points): from 17 s (bands at 200 k-points) to 20 s (bands at 320 k-points) on 16 vCPUs (AMD EPYC), summing to 73 s.", "BoltzTraP2, band interpolation and Boltzmann transport (17 atoms, 10 bands, 461 irreducible k-points): 18 s on 4 vCPUs (Intel Xeon).", "Together these used 24 vCPU-minutes."]}}